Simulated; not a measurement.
{"formula": "Ca2Ag3InAl4", "space_group": "P-4m2", "property": "Bader charges", "method": {"name": "r²SCAN, with Bader's analysis of the density", "program": "our DFT code", "known_error": "In our tests on over 100 crystals, our DFT code's and VASP's mean charges of an element differed by 0.01 e in the median, and by about 0.3 e at most, in perchlorates, where our DFT code's match a calculation with all the electrons."}, "notes": ["Sites are numbered by element in the order of the structure's list, and are given only where an element's atoms differ by 0.05 e or more.", "A Bader charge is not an oxidation state: in a salt it's usually smaller, and in an alloy it also counts how the atoms share the space.", "Our own script averages the atoms' charges, and gives any maximum of the density on a bond between two like atoms of a non-metal or metalloid to those atoms.", "Electrons between the atoms, as in an electride, count as an atom's unless the density has a maximum there."], "values": {"mean_charges_e": {"Ca": 1.41, "Ag": -1.79, "In": -0.77, "Al": 0.83}, "charges_of_unlike_sites_e": {"Ag1": -1.03, "Ag2": -2.16, "Al1": 1.01, "Al2": 1.01, "Al3": 0.65}, "mean_basin_volumes_Å3": {"Ca": 15.0, "Ag": 30.9, "In": 28.1, "Al": 15.5}}, "structure": {"cell": {"a": 4.327, "c": 11.37}, "sites": [["Ca", "2g", 0, 0.5, 0.2566], ["Ag", "1a", 0, 0, 0], ["Ag", "2g", 0, 0.5, 0.6316], ["In", "1b", 0.5, 0.5, 0], ["Al", "1c", 0.5, 0.5, 0.5], ["Al", "1d", 0, 0, 0.5], ["Al", "2g", 0, 0.5, 0.8537]], "relaxed_in": "r²SCAN", "starting_structure": "a calculated one from the Alexandria database"}, "ground_state": {"method": "r²SCAN", "program": "our DFT code", "energy_above_hull_meV_per_atom": 81, "magnetic_order": "none"}, "run_times": {"this_property": ["Our DFT code, r²SCAN single point with Bader charges (10 atoms, 384 k-points): 28 s on 4 vCPUs (AMD EPYC)."]}}